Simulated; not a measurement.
{"material": "Au(111) on PbF₂(111) (fluorite structure)", "family": "metal films on oxides and halides", "design": {"metal": "Au(111)", "substrate": "PbF2(111)"}, "interface": "Au(111) on PbF₂(111) (fluorite structure)", "metal_structure": "fcc", "model": "A clean film on a clean face, at 0 K. It is strained to a common cell with at least six of its atoms to a layer, and never to a smaller one or a multiple of that, even where the two lattices match, so it usually meets the face at many different sites. The work of adhesion is the work to part them, or twice the metal's surface energy if that is less. The contact angle follows from it by the Young–Dupré equation.", "method": "r²SCAN+rVV10 with PAW at 450 eV, in the DFT code. The learned potential PET-MAD searched for the face's reconstruction and the film's placing, and DFT relaxed the lowest that it found, with the ceramic's lower half held and the film's outer layers rigid. There is no dipole correction. Each material's crystal and surface energy, and an insulator's band edges, were calculated once beforehand, and aren't among this design's timed runs.", "check_against_measurements": {"summary": "The work of adhesion was compared with published wetting, mostly read at second hand (Harding 1970, Ogino 1973, Li 1992, Gladkikh 2015, and others). Nearly all is of liquid drops, whose works were divided by 0.78, the median ratio of the liquids' measured tensions to the calculated surface energies. On 46 pairs, changes were 0.73 J/m² off, against 0.84 for predicting none, but changes of substrate alone were no better than predicting none, and Fe, Co and Ni on silica came out about 1 J/m² too low. So the least change is supported only for a change of metal. A single contact angle, fitted to all pairs, does better, at 0.60. Pairs that reacted in the laboratory were left out, though some are allowed here, such as Ti on MgO. The angle was not scored, and the height and the barrier are unchecked. Three pairs that were found later, on Y₂O₃ and BaTiO₃, were missed by 0.4 to 0.6 J/m², and leave those figures nearly as they are. Only 16 of the listed crystals were compared, so the rest are unchecked, as are films of Sb, Bi and compounds.", "properties": {"work of adhesion": {"bar": "missed, with an error in a change of 0.73 J/m² where at most 0.45 was allowed, and 73% of signs right where 80% were needed", "least_change_taken_as_resolved": "0.8 J/m²"}}, "failed": {"a work of adhesion's change between two substrates": "an error in a change of 0.68 J/m², against a bar of 0.45 and 0.60 for predicting no change"}}, "known_limit": "The work to part is the strained film's, while the metal's surface energy is the unstrained one. The contact angle, the cap on the work of adhesion and any interface energy therefore mix the two, and may be biased where the strain changes the film's area by over 5%, as it does in this cell. The size of that bias wasn't calculated.", "warnings": ["There is no spin–orbit coupling, which weakens the bonds of metallic bismuth, and lowers the conduction edge of a compound of lead or bismuth."], "work_of_adhesion_J_per_m2": 0.52, "work_to_part_J_per_m2": 0.52, "work_to_part_before_sides_relax_J_per_m2": 0.53, "work_to_part_by_PET_MAD_J_per_m2": 0.15, "given_back_as_sides_relax_J_per_m2": {"film": 0.0, "ceramic": 0.01}, "contact_angle_degrees": 125, "metal_surface_energy_J_per_m2": 1.22, "ceramic_surface_energy_mean_of_both_faces_J_per_m2": 0.38, "first_layer_above_highest_ceramic_atom_angstrom": 2.64, "first_layer_to_nearest_ceramic_atom": {"Au–F": {"least_angstrom": 2.67, "mean_angstrom": 3.09, "film_atoms": 9, "film_atoms_near_the_least": 3, "near_means_within_angstrom": 0.35}, "Au–Pb": {"least_angstrom": 3.3, "mean_angstrom": 3.62, "film_atoms": 9, "film_atoms_near_the_least": 4, "near_means_within_angstrom": 0.35}}, "in_the_top_angstrom_of_a_cell_of_the_bare_face": "1 F and 1 Pb", "area_angstrom2": 60.1, "film_principal_strains": [-0.0422, -0.0422], "angle_as_laid_between_film_shortest_in_plane_bond_and_face_shortest_repeat_degrees": 0.0, "k_mesh": [4, 4, 1], "electron_barrier_with_HSE06_edges_eV": 3.06, "ceramic_HSE06_gap_on_its_mesh_eV": 5.75, "barrier_range_over_the_middle_atoms_eV": 0.2, "barrier_definition": "The bulk's HSE06 conduction edge, lined up on the electrostatic potential at the slab's middle atoms, less the slab's r²SCAN+rVV10 Fermi level. The range is the span of those atoms' line-ups. That span is between single sites of a thin, relaxed slab, and isn't the mean's error. In 173 test designs the innermost atoms alone moved the mean by at most about 0.25 eV.", "bulk_HSE06_and_r2SCAN_edges_seconds_on_16_CPUs": 18, "crystals": ["PbF₂ is indexed in Fm-3m, with a = 5.891 Å, as DFT relaxed it. It started from the Crystallography Open Database's entry 9014557, which PET-MAD relaxed first."], "structure_relaxed_by_PET_MAD": {"cell_angstrom": [[8.331, 0.0, 0.0], [4.165, 7.215, 0.0], [0.0, 0.0, 29.637]], "elements": ["F", "F", "F", "F", "Pb", "Pb", "Pb", "Pb", "F", "F", "F", "F", "F", "F", "F", "F", "Pb", "Pb", "Pb", "Pb", "F", "F", "F", "F", "F", "F", "F", "F", "Pb", "Pb", "Pb", "Pb", "F", "F", "F", "F", "Au", "Au", "Au", "Au", "Au", "Au", "Au", "Au", "Au", "Au", "Au", "Au", "Au", "Au", "Au", "Au", "Au", "Au", "Au", "Au", "Au", "Au", "Au", "Au", "Au", "Au", "Au", "Au", "Au", "Au", "Au", "Au", "Au", "Au", "Au", "Au"], "positions_angstrom": [[4.164, 2.404, 5.5], [6.246, 6.011, 5.5], [8.329, 2.404, 5.5], [10.412, 6.011, 5.5], [2.078, 1.2, 6.155], [4.161, 4.807, 6.155], [6.244, 1.2, 6.155], [8.326, 4.807, 6.155], [12.495, 7.213, 7.05], [10.412, 3.606, 7.05], [8.33, 7.213, 7.05], [6.247, 3.606, 7.05], [2.081, 1.201, 8.611], [4.163, 4.808, 8.611], [6.246, 1.201, 8.611], [8.329, 4.808, 8.611], [0.0, 0.0, 9.525], [2.083, 3.607, 9.525], [4.165, 0.0, 9.525], [6.248, 3.607, 9.525], [4.167, 2.405, 10.433], [6.25, 6.01, 10.433], [8.329, 2.407, 10.435], [10.412, 6.012, 10.432], [12.498, 7.212, 12.029], [10.42, 3.599, 12.033], [8.324, 7.222, 12.035], [6.237, 3.605, 12.035], [4.159, 2.403, 12.944], [6.241, 6.008, 12.938], [8.323, 2.404, 12.933], [10.406, 6.01, 12.954], [2.075, 1.2, 13.662], [4.163, 4.812, 13.666], [6.252, 1.199, 13.643], [8.331, 4.808, 13.614], [12.915, 6.007, 16.546], [11.526, 3.6, 16.538], [14.304, 8.41, 16.542], [10.138, 6.005, 16.524], [8.751, 3.598, 16.518], [11.528, 8.409, 16.534], [15.692, 6.006, 16.512], [14.305, 3.601, 16.557], [17.08, 8.409, 16.526], [14.306, 6.815, 19.181], [12.915, 4.411, 19.185], [15.693, 9.219, 19.181], [11.526, 6.815, 19.182], [10.138, 4.412, 19.178], [12.916, 9.22, 19.179], [17.082, 6.814, 19.173], [15.695, 4.411, 19.18], [18.47, 9.218, 19.183], [15.695, 7.625, 21.769], [14.306, 5.22, 21.769], [12.918, 2.815, 21.769], [12.918, 7.625, 21.769], [11.529, 5.22, 21.769], [10.141, 2.815, 21.769], [10.141, 7.625, 21.769], [8.752, 5.22, 21.769], [7.364, 2.815, 21.769], [12.918, 6.021, 24.137], [11.529, 3.617, 24.137], [14.306, 8.426, 24.137], [10.141, 6.021, 24.137], [8.752, 3.617, 24.137], [11.529, 8.426, 24.137], [15.695, 6.021, 24.137], [14.306, 3.617, 24.137], [17.083, 8.426, 24.137]]}, "structure_relaxed_by_DFT": {"cell_angstrom": [[8.331, 0.0, 0.0], [4.165, 7.215, 0.0], [0.0, 0.0, 29.637]], "elements": ["F", "F", "F", "F", "Pb", "Pb", "Pb", "Pb", "F", "F", "F", "F", "F", "F", "F", "F", "Pb", "Pb", "Pb", "Pb", "F", "F", "F", "F", "F", "F", "F", "F", "Pb", "Pb", "Pb", "Pb", "F", "F", "F", "F", "Au", "Au", "Au", "Au", "Au", "Au", "Au", "Au", "Au", "Au", "Au", "Au", "Au", "Au", "Au", "Au", "Au", "Au", "Au", "Au", "Au", "Au", "Au", "Au", "Au", "Au", "Au", "Au", "Au", "Au", "Au", "Au", "Au", "Au", "Au", "Au"], "positions_angstrom": [[4.164, 2.404, 5.5], [6.246, 6.011, 5.5], [8.329, 2.404, 5.5], [10.412, 6.011, 5.5], [2.078, 1.2, 6.155], [4.161, 4.807, 6.155], [6.244, 1.2, 6.155], [8.326, 4.807, 6.155], [12.495, 7.213, 7.05], [10.412, 3.606, 7.05], [8.33, 7.213, 7.05], [6.247, 3.606, 7.05], [2.081, 1.201, 8.611], [4.163, 4.808, 8.611], [6.246, 1.201, 8.611], [8.329, 4.808, 8.611], [0.0, 0.0, 9.525], [2.083, 3.607, 9.525], [4.165, 0.0, 9.525], [6.248, 3.607, 9.525], [4.166, 2.404, 10.423], [6.25, 6.009, 10.422], [8.328, 2.407, 10.419], [10.41, 6.01, 10.426], [12.503, 7.214, 12.012], [10.429, 3.595, 12.018], [8.325, 7.232, 12.021], [6.233, 3.602, 12.019], [4.168, 2.406, 12.908], [6.25, 6.008, 12.898], [8.329, 2.408, 12.888], [10.413, 6.011, 12.909], [2.071, 1.2, 13.548], [4.167, 4.818, 13.514], [6.261, 1.201, 13.506], [8.331, 4.805, 13.446], [12.763, 5.928, 16.183], [11.373, 3.521, 16.202], [14.149, 8.33, 16.18], [9.987, 5.927, 16.185], [8.598, 3.52, 16.173], [11.375, 8.331, 16.176], [15.539, 5.927, 16.181], [14.154, 3.522, 16.198], [16.927, 8.332, 16.201], [14.246, 6.784, 18.75], [12.858, 4.379, 18.763], [15.634, 9.187, 18.764], [11.468, 6.782, 18.752], [10.079, 4.378, 18.759], [12.859, 9.186, 18.744], [17.022, 6.78, 18.759], [15.635, 4.377, 18.761], [18.413, 9.186, 18.762], [15.796, 7.678, 21.256], [14.408, 5.273, 21.256], [13.02, 2.868, 21.256], [13.02, 7.678, 21.256], [11.631, 5.273, 21.256], [10.243, 2.868, 21.256], [10.243, 7.678, 21.256], [8.854, 5.273, 21.256], [7.466, 2.868, 21.256], [13.02, 6.074, 23.623], [11.631, 3.669, 23.623], [14.408, 8.479, 23.623], [10.243, 6.074, 23.623], [8.854, 3.669, 23.623], [11.631, 8.479, 23.623], [15.796, 6.074, 23.623], [14.408, 3.669, 23.623], [17.185, 8.479, 23.623]]}, "run_times": ["search of a film's placings with PET-MAD (72 atoms): 44 s on 16 vCPUs (Intel Xeon).", "r²SCAN+rVV10 relaxation of a slab, 5 runs (36 to 72 atoms): 54 to 438 s each on 16 vCPUs (AMD EPYC, Intel Xeon).", "r²SCAN+rVV10 levels of a slab (72 atoms): 121 s on 16 vCPUs (Intel Xeon)."]}